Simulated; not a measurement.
{"formula": "Mg5Pd4Pt", "space_group": "P4/mmm", "property": "plasma frequency and Fermi velocity", "method": {"name": "r²SCAN", "program": "The DFT code and BoltzTraP2 26.3.1", "known_error": "In our tests on 28 metals, its plasma frequencies missed the measured ones by 13% in the median and were mostly too high, most of all in the magnets Fe and FeSn, at 1.7 and 2.6 times the measured."}, "notes": ["BoltzTraP2 interpolated the bands from 5655 irreducible k-points. The sums over the Fermi surface are at 300 K, without spin–orbit coupling. The plasma frequency is Drude's, unscreened. All electrons are taken to have one mean free path λ, which isn't calculated. Correlations that make electrons heavier are left out."], "structure": {"cell": {"a": 3.207, "c": 15.212}, "sites": [["Mg", "1a", 0, 0, 0], ["Mg", "2g", 0, 0, 0.2004], ["Mg", "2g", 0, 0, 0.4015], ["Pd", "2h", 0.5, 0.5, 0.1002], ["Pd", "2h", 0.5, 0.5, 0.3003], ["Pt", "1d", 0.5, 0.5, 0.5]], "relaxed_in": "r²SCAN", "starting_structure": "a calculated one from the Alexandria database"}, "values": {"plasma_frequency_eV": 6.67, "rms_fermi_velocity_1e5_m_per_s": 9.62, "resistivity_times_mean_free_path_1e-16_ohm_m2": 11.1, "lowest_plasma_frequency_eV": 5.27, "highest_plasma_frequency_eV": 7.27, "resistivity_times_mean_free_path_along_best_axis_1e-16_ohm_m2": 9.21, "resistivity_times_mean_free_path_along_worst_axis_1e-16_ohm_m2": 18.7}, "ground_state": {"method": "r²SCAN", "program": "dft", "energy_above_hull_meV_per_atom": 8, "magnetic_order": "none"}, "notes_on_the_results": {"notes": ["The plasma frequency is 7.27 eV in the ab plane and 5.27 along c, with a root mean square of 6.67. On their own k-mesh, these sums have 0.29 states per eV and atom at the Fermi level.", "The resistivity times λ is 9.21 × 10⁻¹⁶ Ω m² in the ab plane and 18.7 along c, with a harmonic mean of 11.1."]}, "run_times": {"this_property": ["r²SCAN single point with band energies (10 atoms, 288 k-points, bands at 63 k-points): 19 s on 4 vCPUs (AMD EPYC).", "r²SCAN single point with band energies, 15 runs (10 atoms, 288 k-points): from 9 s (bands at 132 k-points) to 26 s (bands at 1,131 k-points) on 16 vCPUs, summing to 4.8 min.", "BoltzTraP2, band interpolation and Boltzmann transport, 5 runs (10 atoms, 10 bands): from 17 s (132 irreducible k-points) to 44 s (2,189 irreducible k-points) on 4 vCPUs (Intel Xeon), summing to 2.1 min.", "BoltzTraP2, band interpolation and Boltzmann transport (10 atoms, 10 bands, 5,655 irreducible k-points): 2.9 min on 32 vCPUs (AMD EPYC).", "Together these used 3.0 vCPU-hours."]}}